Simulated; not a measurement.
{"material": "amorphous SiO₂/largely crystalline HfO₂ with an oxide layer of 75% Dy and 25% Rb", "family": "dipole layers between amorphous silica and largely crystalline hafnia", "design": {"dopant": "Rb", "codopant": "Dy", "share": 75}, "added_cations_1e14_per_cm2": {"Dy": 5.44, "Rb": 1.81}, "method": "Learned potentials made this structure. NEP89 quenched the two films, and PET-MAD relaxed them, and then, with every mass set to 25 u, melted the middle of the stack at 5000 K, held it at 3200 K for 4.5 ps, cooled it to 1400 K in 9 ps and then to 100 K, and relaxed it. r²SCAN in our DFT code at 500 eV (PAW, Γ point, dipole correction) then relaxed it for up to 12 steps, towards 0.12 eV/Å. Atoms tagged 0 stayed where the potentials put them, and those tagged 2 moved as one body. The undoped stacks' and crystalline oxides' values were calculated beforehand in our DFT code, with the same PAW files. A threshold shift is the vacuum step of a blank, which is the same stack with a layer of HfO₂, less this stack's. The learned potential is poor for open 4f shells, so it melted Y in place of Dy, and only the DFT relaxation tells the two apart. There Dy is trivalent, with its 4f electrons held in the core, so their levels are left out of the gap.", "check_against_measurements": "This method missed its check: for six elements, differences between mean shifts were 0.32 V off, where 0.25 was allowed and predicting no change gives 0.44. That supports a large change's direction, and not its size. The other quantities are unchecked. Measured with Dy alone, in other stacks: about −0.25 V from a 1 nm cap, of which an unknown share reached the interface (Van Elshocht et al., Journal of Vacuum Science and Technology B 27, 209, 2009). No measured shift was compared for Rb.", "limits": "There is no silicon channel, gate metal or fixed charge, and the layer was put at the interface by hand. The potentials have no explicit long-range electrostatics. PET-MAD's energies favour large dipoles more than r²SCAN's do, so it probably exaggerates differences between layers. The slab's free faces can set its gap. The melt's height is fixed by an assumed volume for each oxide, which the added thickness mostly repeats.", "note": "This is one small glass. Its step scatters from glass to glass by 0.6 to 1.2 V, depending on the layer, so only the mean of many is a prediction. A state's shares are as our DFT code divides it among the atoms, and another division would give other shares.", "caution": "Some of these results are doubtful; see the notes after them.", "zero_of_the_shifts": "The blank only adds HfO₂ to HfO₂, which should shift nothing, yet its vacuum step lies 0.26 ± 0.05 V from that of the stack with no layer, for an unknown cause. So the zero of these shifts is unsure by about that much, and those from the blank were mostly more negative than the measured ones.", "threshold_shift_of_all_cells_V": {"mean": -0.789, "standard_error": 0.092, "cells": 127, "mean_from_the_stack_with_no_layer": -0.521}, "r2SCAN": {"vacuum_step_hafnia_less_silica_eV": -0.501, "slab_gap_eV": 4.127, "highest_filled_state_shares": {"O": 0.95, "Si": 0.0, "Hf": 0.04, "Rb": 0.0, "Dy": 0.0}, "lowest_empty_state_shares": {"O": 0.57, "Si": 0.08, "Hf": 0.02, "Rb": 0.08, "Dy": 0.25}, "threshold_shift_V": -0.765, "largest_force_left_eV_per_angstrom": 0.091, "dopants": {"Dy": {"effective_coordination_number": 5.56, "oxygen_bond_angstrom": 2.277, "share_of_its_oxygens_on_Si": 0.55, "share_of_its_oxygens_on_Hf": 0.35}, "Rb": {"effective_coordination_number": 4.63, "oxygen_bond_angstrom": 2.989, "share_of_its_oxygens_on_Si": 0.33, "share_of_its_oxygens_on_Hf": 0.89}}, "Si_O_Si_bridges": 42, "oxygens_on_one_Si": 12, "O_O_bonds": 0}, "structure_from_the_learned_potentials": {"cell_angstrom": [10.5, 10.5, 29.0], "elements": "O O Si O O O O O O Si Si O Si Si Si O O O Si O O O Si O O O Si Si O O Si O O O Si O Si O O Si O O O O O Si O Si O Si Si O O Si Si Si O O O O O Si O O O O Si Si O O O O Hf O O Hf Hf O O Hf O O O Hf O O O O O O O O O Hf O O O Hf Hf O O Hf O Hf O O Hf O Hf O Hf O O O Hf O Hf Hf O O O O O Hf Hf O Hf Hf Hf Hf O O O O O O Hf O O O O Hf O O O Rb O O O O Rb Dy Dy O O Dy O O Dy O Dy Dy", "tags": "011110111000001011111011111000010110111000100010011000110110111011010101211221211111222112112222112221111222212121111222221121121111112211222222111111111111111111", "positions_angstrom": [[4.499, 5.243, 7.908], [2.247, 2.675, 9.244], [6.464, 6.092, 11.542], [9.517, 8.8, 12.122], [10.299, 8.745, 14.64], [5.368, 9.921, 7.738], [5.711, 4.296, 16.46], [9.46, 10.399, 9.889], [10.357, 5.307, 10.228], [0.792, 3.009, 8.558], [7.914, 2.068, 6.284], [8.447, 5.785, 8.417], [2.76, 0.124, 5.544], [0.438, 2.083, 5.773], [9.052, 6.232, 9.836], [2.792, 8.955, 5.13], [1.934, 3.831, 11.476], [9.245, 7.811, 9.647], [0.747, 4.926, 11.578], [8.126, 6.131, 11.213], [7.336, 9.236, 10.882], [0.823, 3.657, 5.389], [2.194, 7.368, 10.906], [5.959, 1.151, 9.74], [5.998, 7.503, 12.283], [9.589, 1.485, 12.004], [2.182, 9.656, 10.482], [3.788, 9.513, 7.931], [1.086, 4.467, 7.839], [6.609, 2.054, 5.279], [2.963, 7.455, 5.961], [2.772, 8.687, 11.724], [4.731, 3.863, 5.654], [6.48, 1.939, 12.244], [4.418, 5.52, 9.494], [4.02, 1.155, 5.125], [3.075, 3.061, 10.563], [1.392, 6.404, 11.946], [6.31, 4.802, 12.417], [8.201, 5.135, 6.96], [9.337, 1.757, 5.531], [6.716, 5.608, 6.391], [1.322, 8.348, 9.905], [8.079, 3.522, 6.988], [2.84, 0.066, 7.163], [6.01, 0.874, 8.153], [5.797, 6.15, 10.053], [5.057, 2.26, 5.811], [9.622, 5.495, 6.19], [10.263, 1.117, 10.599], [5.417, 1.224, 11.292], [3.342, 8.028, 7.438], [1.396, 0.926, 5.083], [5.08, 5.308, 6.379], [0.33, 7.837, 15.896], [7.046, 9.018, 15.235], [7.493, 1.018, 7.474], [10.265, 4.551, 12.778], [3.197, 6.469, 10.018], [1.676, 6.366, 5.978], [4.243, 4.097, 10.202], [6.321, 9.097, 12.135], [10.226, 2.504, 9.687], [4.261, 6.503, 5.58], [3.435, 9.849, 9.482], [8.194, 10.109, 15.667], [0.707, 5.04, 6.327], [8.935, 9.056, 10.628], [0.707, 1.94, 7.355], [3.874, 1.862, 11.316], [5.08, 1.998, 7.424], [5.162, 10.18, 11.851], [9.016, 4.761, 22.378], [5.516, 10.283, 20.127], [5.736, 9.134, 16.155], [3.765, 2.174, 23.483], [7.265, 2.175, 23.485], [5.469, 5.1, 20.172], [5.514, 6.123, 23.858], [2.191, 9.111, 18.333], [2.074, 10.292, 20.187], [5.518, 7.629, 20.002], [2.064, 5.081, 20.264], [8.921, 8.992, 18.473], [0.261, 8.897, 22.102], [9.017, 3.318, 23.907], [3.764, 8.896, 22.099], [3.89, 7.866, 18.172], [1.744, 8.378, 16.472], [3.768, 6.175, 21.9], [7.217, 2.576, 18.233], [0.274, 4.837, 18.401], [7.259, 8.895, 22.1], [9.009, 10.009, 22.385], [7.262, 6.176, 21.9], [9.01, 0.875, 23.857], [1.816, 7.548, 19.57], [0.297, 6.235, 19.851], [5.512, 10.013, 22.388], [7.269, 3.646, 22.091], [2.014, 3.316, 23.901], [0.165, 1.036, 19.704], [1.755, 3.617, 16.298], [5.487, 3.852, 18.417], [9.022, 5.071, 20.318], [0.265, 6.177, 21.898], [5.517, 4.763, 22.376], [5.513, 0.878, 23.864], [0.261, 7.42, 23.488], [8.98, 10.23, 20.23], [3.763, 7.421, 23.488], [3.871, 2.601, 18.107], [9.008, 8.564, 23.912], [7.352, 5.13, 18.414], [8.996, 3.753, 18.714], [9.135, 7.538, 19.848], [7.235, 6.526, 19.829], [0.263, 2.173, 23.482], [2.012, 6.121, 23.854], [3.767, 3.645, 22.09], [2.013, 0.874, 23.855], [0.26, 0.926, 21.898], [7.196, 7.821, 18.146], [7.2, 1.213, 19.839], [7.259, 7.42, 23.489], [8.98, 2.305, 20.183], [2.145, 3.812, 18.211], [2.012, 10.008, 22.383], [5.536, 9.055, 18.385], [3.769, 6.469, 19.75], [3.784, 10.413, 18.128], [8.872, 3.935, 16.653], [5.475, 2.33, 20.018], [0.264, 9.972, 18.311], [3.77, 0.926, 21.9], [2.012, 8.564, 23.91], [3.739, 1.231, 19.707], [1.839, 2.27, 19.566], [7.26, 0.926, 21.901], [0.265, 3.646, 22.087], [5.51, 8.567, 23.917], [2.016, 4.76, 22.376], [9.013, 6.123, 23.856], [5.515, 3.32, 23.903], [10.024, 2.0, 17.963], [3.596, 6.408, 15.563], [7.622, 7.517, 15.005], [9.101, 2.104, 14.554], [6.997, 9.557, 13.587], [9.797, 7.714, 17.145], [4.016, 1.646, 15.491], [8.047, 3.374, 12.819], [8.373, 1.618, 16.593], [0.35, 6.344, 15.158], [7.379, 10.443, 18.208], [7.407, 5.557, 16.185], [1.294, 0.47, 10.804], [3.703, 5.154, 18.225], [10.428, 4.08, 15.177], [8.392, 5.021, 14.314], [9.267, 10.48, 13.683], [9.346, 6.882, 13.537]]}, "structure_after_r2SCAN": {"cell_angstrom": [10.5, 10.5, 29.0], "elements": "O O Si O O O O O O Si Si O Si Si Si O O O Si O O O Si O O O Si Si O O Si O O O Si O Si O O Si O O O O O Si O Si O Si Si O O Si Si Si O O O O O Si O O O O Si Si O O O O Hf O O Hf Hf O O Hf O O O Hf O O O O O O O O O Hf O O O Hf Hf O O Hf O Hf O O Hf O Hf O Hf O O O Hf O Hf Hf O O O O O Hf Hf O Hf Hf Hf Hf O O O O O O Hf O O O O Hf O O O Rb O O O O Rb Dy Dy O O Dy O O Dy O Dy Dy", "tags": "011110111000001011111011111000010110111000100010011000110110111011010101211221211111222112112222112221111222212121111222221121121111112211222222111111111111111111", "positions_angstrom": [[4.499, 5.243, 7.908], [2.251, 2.678, 9.229], [6.496, 6.134, 11.464], [9.486, 8.862, 12.014], [10.269, 8.77, 14.518], [5.368, 9.921, 7.738], [5.621, 4.365, 16.306], [9.424, 10.461, 9.798], [10.392, 5.395, 10.193], [0.792, 3.009, 8.558], [7.914, 2.068, 6.284], [8.447, 5.785, 8.417], [2.76, 0.124, 5.544], [0.438, 2.083, 5.773], [9.083, 6.301, 9.789], [2.792, 8.955, 5.13], [1.935, 3.871, 11.441], [9.257, 7.873, 9.54], [0.752, 4.97, 11.546], [8.159, 6.238, 11.168], [7.3, 9.253, 10.753], [0.823, 3.657, 5.389], [2.206, 7.4, 10.903], [5.953, 1.184, 9.726], [5.995, 7.531, 12.2], [9.563, 1.513, 11.947], [2.156, 9.674, 10.451], [3.788, 9.513, 7.931], [1.086, 4.467, 7.839], [6.609, 2.054, 5.279], [2.963, 7.455, 5.961], [2.729, 8.742, 11.719], [4.731, 3.863, 5.654], [6.454, 1.941, 12.234], [4.438, 5.551, 9.485], [4.02, 1.155, 5.125], [3.077, 3.094, 10.541], [1.411, 6.432, 11.94], [6.34, 4.817, 12.29], [8.201, 5.135, 6.96], [9.337, 1.757, 5.531], [6.716, 5.608, 6.391], [1.337, 8.346, 9.865], [8.079, 3.522, 6.988], [2.84, 0.066, 7.163], [6.01, 0.874, 8.153], [5.84, 6.177, 9.972], [5.057, 2.26, 5.811], [9.622, 5.495, 6.19], [10.235, 1.144, 10.551], [5.396, 1.242, 11.271], [3.342, 8.028, 7.438], [1.396, 0.926, 5.083], [5.08, 5.308, 6.379], [0.268, 7.862, 15.782], [7.014, 9.062, 15.104], [7.493, 1.018, 7.474], [10.248, 4.571, 12.712], [3.25, 6.522, 10.04], [1.676, 6.366, 5.978], [4.246, 4.13, 10.192], [6.313, 9.124, 12.032], [10.211, 2.547, 9.67], [4.261, 6.503, 5.58], [3.425, 9.867, 9.472], [8.166, 10.135, 15.569], [0.707, 5.04, 6.327], [8.907, 9.106, 10.526], [0.707, 1.94, 7.355], [3.861, 1.888, 11.291], [5.08, 1.998, 7.424], [5.134, 10.186, 11.77], [8.922, 4.864, 22.21], [5.422, 10.381, 19.96], [5.684, 9.187, 15.987], [3.67, 2.278, 23.316], [7.17, 2.278, 23.318], [5.382, 5.201, 20.01], [5.419, 6.227, 23.691], [2.114, 9.192, 18.184], [1.986, 10.381, 20.02], [5.441, 7.728, 19.836], [1.972, 5.165, 20.086], [8.838, 9.076, 18.301], [0.166, 9.001, 21.934], [8.923, 3.422, 23.74], [3.67, 9.0, 21.931], [3.812, 7.952, 18.017], [1.677, 8.399, 16.355], [3.674, 6.278, 21.732], [7.12, 2.665, 18.09], [0.18, 4.914, 18.236], [7.164, 8.999, 21.933], [8.914, 10.113, 22.218], [7.168, 6.28, 21.732], [8.915, 0.978, 23.69], [1.734, 7.629, 19.417], [0.204, 6.328, 19.682], [5.418, 10.117, 22.22], [7.174, 3.75, 21.924], [1.919, 3.42, 23.734], [0.073, 1.111, 19.539], [1.709, 3.694, 16.173], [5.398, 3.94, 18.288], [8.936, 5.166, 20.151], [0.17, 6.281, 21.731], [5.422, 4.866, 22.209], [5.418, 0.982, 23.697], [0.167, 7.524, 23.32], [8.883, 10.318, 20.056], [3.668, 7.524, 23.32], [3.784, 2.694, 17.968], [8.914, 8.668, 23.745], [7.263, 5.212, 18.262], [8.903, 3.839, 18.564], [9.054, 7.632, 19.681], [7.154, 6.623, 19.667], [0.168, 2.277, 23.314], [1.918, 6.225, 23.687], [3.672, 3.749, 21.922], [1.918, 0.978, 23.687], [0.166, 1.03, 21.731], [7.117, 7.9, 17.979], [7.107, 1.299, 19.679], [7.164, 7.524, 23.322], [8.892, 2.395, 20.026], [2.068, 3.909, 18.092], [1.918, 10.112, 22.215], [5.454, 9.143, 18.224], [3.682, 6.568, 19.592], [3.699, 10.501, 17.961], [8.764, 4.002, 16.51], [5.383, 2.426, 19.865], [0.184, 10.045, 18.145], [3.676, 1.03, 21.733], [1.918, 8.667, 23.743], [3.65, 1.313, 19.544], [1.738, 2.348, 19.4], [7.165, 1.03, 21.734], [0.17, 3.75, 21.92], [5.415, 8.671, 23.749], [1.922, 4.864, 22.209], [8.918, 6.227, 23.689], [5.421, 3.424, 23.735], [9.913, 2.058, 17.796], [3.554, 6.472, 15.452], [7.589, 7.563, 14.863], [9.054, 2.162, 14.452], [7.007, 9.601, 13.462], [9.717, 7.756, 17.011], [3.92, 1.929, 15.323], [8.052, 3.381, 12.754], [8.258, 1.687, 16.464], [0.279, 6.372, 15.05], [7.286, 10.534, 18.044], [7.322, 5.62, 16.042], [1.258, 0.486, 10.751], [3.624, 5.252, 18.072], [10.362, 4.127, 15.093], [8.336, 5.064, 14.189], [9.243, 10.506, 13.609], [9.294, 6.922, 13.433]]}, "notes_on_the_results": {"known_limit": "Where our DFT code holds a lanthanide's 4f shell in the core, it uses pslibrary's PAW files with an added f projector. That projector was set by agreement with VASP, so a repeat in VASP isn't wholly independent. "}, "run_times": ["melt and quench of 2 cells with the learned potential PET-MAD, 64 runs (162 atoms): 2,013 to 7,165 s each on 4 vCPUs (AMD EPYC, Intel Xeon).", "r²SCAN relaxation in our DFT code, 127 runs (162 atoms): 134 to 1,082 s each on 16 vCPUs (AMD EPYC, Intel Xeon).", "HSE06 single point in our DFT code, 4 runs (162 atoms): 441 to 840 s each on 16 vCPUs (AMD EPYC, Intel Xeon)."]}